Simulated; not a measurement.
{"property": "migration barrier of a dopant or an impurity", "host": "Ge", "host_structure": "diamond-cubic", "guest": "N", "defect": "interstitial N", "charge": 1, "unpaired_electrons": 0, "choice_of_charge": "A rough first look in r²SCAN tried the charges +3, +1, 0 and −1, and set aside +3, for which it had no lowest form that held its carriers. This one was taken as the lowest of the rest over part of the gap. It needn't be the stable one at a given Fermi level.", "definition": "The highest point of the lowest path that was found on which the guest can travel without end in at least one direction, counted from the defect's lowest form (a form is a relaxed local minimum), at a fixed charge and spin. As for diffusion in equilibrium, the path needn't pass through that form, though a guest that starts there has to get out of it first. The guest may take a host atom's site while that atom stays beside it (within 3.3 Å for the lowest form, unless the path has a lower one, and about 4.7 Å on the way, or 0.3 Å more in the larger cell). It leaves out the energy to form the defect, and any trapping at others.", "method": "Plane-wave PAW DFT in our DFT code, on the host's r²SCAN lattice, with the supercell fixed and all atoms free. Forms were relaxed from many starts and joined by climbing-image elastic bands, in r²SCAN at 420 eV, in 64 sites with 2×2×2 k-points. The search then went on from its low forms and hops in 216 sites with one mean-value k-point. In all it took 63 relaxations and 40 bands in r²SCAN. r²SCAN's barrier is from single points on the deciding structures, at 520 eV with 2×2×2 k-points. HSE06's adds to each of those the change from r²SCAN to HSE06 in the 64-site cell, where both relaxed the forms and the bands. HSE06 had no search of its own. The barrier has no spin polarisation. Single points at 420 eV, with the searches' k-points, then tested the lowest form and the highest saddle against r²SCAN's triplet and, if that lay under 2.5 eV above, against a start with opposite spins. Warnings about magnetism can come from those. A charged cell has a uniform background, and no correction, which would nearly cancel in a barrier. There is no zero-point, thermal, spin–orbit or added dispersion term.", "known_errors": "Against measured barriers of interstitials, r²SCAN missed 13 in covalent semiconductors, mostly silicon, by 0.11 eV on average (at worst 0.75 too low); 5 of H, Li and He in TiO₂, SnO₂ and In₂O₃ by 0.42 eV on average (at worst 1.15 too low); and 10 loosely measured ones, most in nitrides, by 0.43 eV on average (at worst 1.15 too low). HSE06 did about as well. None was of a halogen or in HfO₂, ZrO₂ or Al₂O₃, and a measured barrier can include trapping or be along a harder direction. The search can miss a lower form or path. A second one, with other random starts and twice the effort, moved 3 of 97 barriers by over 0.1 eV. VASP, on the same structures, came within 0.02 eV of 18 r²SCAN barriers of closed-shell defects in hosts with a gap, on average, and 0.11 at worst.", "doubts": ["Some of these results are doubtful; see the notes after them."], "migration_barrier_eV": {"r2SCAN": 0.58, "HSE06": 0.86}, "r2SCAN_barrier_is_for_travel": "in all three dimensions", "directions": {"about": "These are r²SCAN's as relaxed, and those by extent count from form A. Directions and planes are in the conventional cell, and stand for their equivalents, which together may span more dimensions than one path does. All but the lowest had a lighter search, and so are upper bounds.", "r2SCAN_barriers_by_extent_of_travel_eV": {"in all three dimensions": 0.71}}, "path": {"about": "Structures and energies here are r²SCAN's as relaxed, before the final single points, and energies count from form A. A letter stands for all of a form's copies by symmetry, and a hop may be taken either way. Up to five of the lowest forms are listed, with those on the path. Other atoms than those named may lie well off their sites. A hop's end can differ from its form's energy, since with few k-points the copies do, and since nearly alike structures count as one form.", "forms": {"A": {"r2SCAN_energy_eV": 0.0, "is": "N between the sites. Nearest to the guest are 3 Ge at 1.81 to 1.90 Å."}, "B": {"r2SCAN_energy_eV": 0.47, "is": "N between the sites. Nearest to the guest are 2 Ge at 1.78 Å."}}, "hops": [{"hop": 1, "between": ["A", "A"], "largest_moves": "N by 1.5 Å", "r2SCAN_energies_along_it_eV": [0.12, 0.32, 0.65, 0.71, 0.25, 0.12], "is_the_highest": true}], "a_sequence_of_hops_that_repeats": [1], "at_the_highest_saddle": "Nearest to the guest are 2 Ge at 1.80 to 1.83 Å."}, "r2SCAN_as_relaxed_by_sites_in_the_supercell_eV": {"64": 0.65, "216": 0.71, "64, for the larger cell's form and saddle": 0.65}, "structures": {"about": "The cells are the host's r²SCAN ones. The atoms are those within 4.5 Å of the guest, in Å from it, as r²SCAN relaxed them. The saddle needn't lie beside the lowest form.", "space_group": "Fd-3m (227)", "conventional_cell_ang": [[5.675, 0.0, 0.0], [0.0, 5.675, 0.0], [0.0, 0.0, 5.675]], "supercell_ang": [[0.0, -17.025, 0.0], [-17.025, 0.0, 0.0], [0.0, 0.0, -17.025]], "lowest_form": ["N 0.00 0.00 0.00", "Ge 1.81 -0.02 0.02", "Ge -0.59 -1.29 -1.25", "Ge -0.59 1.25 1.29", "Ge -1.83 0.04 -2.88", "Ge -1.83 2.88 -0.04", "Ge -1.83 -2.91 0.08", "Ge -1.83 -0.08 2.91", "Ge 2.75 1.53 -1.53", "Ge 2.75 -1.57 1.57", "Ge -3.23 1.43 -1.43", "Ge -3.23 -1.48 1.48", "Ge 1.09 -2.69 -2.65", "Ge 1.09 2.65 2.69", "Ge 1.10 2.82 -2.82", "Ge 1.10 -2.86 2.87", "Ge -0.31 1.40 -4.24", "Ge -0.31 4.24 -1.40"], "highest_saddle": ["N 0.00 0.00 0.00", "Ge 0.19 -0.75 1.63", "Ge -1.55 0.87 -0.42", "Ge 1.38 -2.04 -0.19", "Ge -0.09 2.36 -1.68", "Ge 2.76 -0.57 -1.54", "Ge 1.33 0.83 -2.97", "Ge 1.52 0.83 2.89", "Ge -3.00 -0.62 -1.66", "Ge -0.10 -3.44 -1.55", "Ge -1.51 -2.06 2.77", "Ge 2.76 2.23 1.29", "Ge -2.85 2.17 1.26", "Ge 1.33 3.64 -0.14", "Ge -1.50 -2.02 -2.99", "Ge 4.20 0.82 -0.12", "Ge -0.07 -0.60 -4.39"]}, "notes_on_the_results": {"doubts": ["The final single points moved r²SCAN's barrier by -0.13 eV, so it depends on the k-points, or on which electronic state a run finds."]}, "warnings_in_any_run_including_those_set_aside": {"cutoff_below_recommended": "The cutoff of 420 eV is below the recommended 500 eV.", "lost_moment": "An atom or the cell lost its initial magnetic moment.", "changed_spin": "The magnetic moment of an atom or the cell changed by 0.0 Bohr magnetons between two SCF runs.", "neb_end_point": "The first end point has a residual force of 0.143 eV/Å, so the barrier from this end point is underestimated.", "excitonic_instability": "This calculation may have missed a lower-energy state that has a band gap or unpaired electrons.", "gap_may_close": "The band gap may be spurious or overestimated because this calculation uses exact exchange with too few k-points."}, "run_times": ["a first look at one charge, with several r²SCAN relaxations side by side, in our DFT code (65 atoms): 700 s on 16 vCPUs (AMD EPYC).", "a stretch of the search, which is many r²SCAN relaxations and elastic bands, in our DFT code, 4 runs (65 atoms): 3,789 to 6,784 s each on 16 vCPUs (AMD EPYC).", "r²SCAN single point, in our DFT code, 2 runs (65 atoms): 69 to 71 s each on 16 vCPUs (AMD EPYC).", "a stretch of the search, which is many r²SCAN relaxations and elastic bands, in our DFT code, 2 runs (217 atoms): 872 to 6,704 s each on 32 vCPUs (AMD EPYC).", "r²SCAN single point, at the higher cutoff and on the finer mesh, in our DFT code, 2 runs (217 atoms): 442 to 573 s each on 16 vCPUs (AMD EPYC).", "relaxations in r²SCAN and then in HSE06, in our DFT code (65 atoms): 302 s on 16 vCPUs (AMD EPYC).", "elastic bands in r²SCAN and then in HSE06, with their ends' relaxations, in our DFT code (65 atoms): 2,217 s on 16 vCPUs (AMD EPYC).", "HSE06 single point, in our DFT code (65 atoms): 290 s on 16 vCPUs (AMD EPYC).", "r²SCAN single points that test a closed shell against spin-polarised states, in our DFT code (217 atoms): 655 s on 32 vCPUs (AMD EPYC).", "r²SCAN and HSE06 single points that test a closed shell against spin-polarised states, in our DFT code, 2 runs (65 atoms): 1,773 to 2,284 s each on 16 vCPUs (AMD EPYC)."]}